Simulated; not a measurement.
{"what": "The passage of one Cr atom through graphene with a Stone–Wales defect.", "series": ["Metals through graphene with a Stone–Wales defect (the metal changes)", "Cr through openings in graphene (the opening changes)", "Cr through sheets with a Stone–Wales defect (the sheet changes)"], "method": "Plane-wave PAW DFT in our DFT code, with a smooth cutoff about 480 eV, Gaussian smearing of 0.05 eV, a dipole correction and a search for lower electronic states at each minimum and top. Structures, and every value that names no other method, are from r²SCAN+rVV10 on a shifted 2×2 k-mesh, at its own lattice constant. The values of HSE06+rVV10, rev-vdW-DF2, RPBE are single points at those structures, and not their own minima or saddles. HSE06's rVV10 has our DFT code's own fitted damping. RPBE has no dispersion. Each value under energies includes the change that r²SCAN+rVV10 gave on a shifted 4×4 k-mesh. The periodic cell is neutral, with one guest, and the sheet free-standing, with no substrate, metal film or field. Energies are static, with no zero-point or thermal terms, and with collinear spin and no spin–orbit coupling.", "search": "The learned potential PET-MAD-S 1.6 proposed the structures: it dropped the atom on up to ten spots of each face (or of one, where they're alike) and put it at 16 random places in the sheet, all within 2.5 Å of the defect's middle, and relaxed 14 ways through, of which 3 had their minima relaxed in DFT. The minima and tops given here were then relaxed in r²SCAN+rVV10, with every atom free and the cell fixed, the tops by a climbing elastic band. The atom was also dropped into the widest channel in r²SCAN+rVV10 itself. The path is the lowest over all those hops, which may be joined through copies by symmetry. Hops that looked far lower than the highest weren't climbed. No path was tried on which the atom stays behind in place of one of the sheet's, so a lower route may exist.", "lab_check": "The barriers are unchecked, as we found no measured one for a metal's passage through a known opening. Against related measurements, mostly on supported sheets or bulk crystals, r²SCAN+rVV10 missed two of our marks. Taking a top under the free atom's energy plus 0.3 eV as passable, it gave 4 of 5 reported outcomes (3 of them inferred with DFT's help), but not the only one that was blocked, Au at bilayer silica. For K on graphene it gave a binding 46% (0.46 eV) stronger, and a height just over 7% lower, than those on graphite, against marks of 25% and 7%. It met our marks on 6 bond lengths in graphene's holes (1.2% off on average; 4 are EXAFS fits of N-doped carbon powders) and on adatoms' sites and magnetism (5 of 6 right, but not Co's site).", "known_errors": "The search can miss a lower path or minimum. A second one, with other random starts and twice the effort, moved 5 of 58 random cases' barriers by over 0.1 eV: one down by 0.4 eV (53%), and four up by 8 to 14%. Another learned potential led DFT to a barrier over 0.1 eV lower in 2 of 27 (by 4 to 5%), and to such a deeper minimum in 1 of 28 (by 7% of its binding). Cells about twice as large moved 10 barriers by 0.05 eV on average (1.5% of their mean, but 45% of the smallest), and their binding energies by up to 7%, though the cases that depend most on the k-mesh weren't among them. In 4 cases VASP, on the same structures, differed by up to 0.02 eV in the barrier (at most 8%) and up to 0.13 eV in the binding energy (29% of that one).", "definitions": "A minimum counts if the guest has pulled none of the sheet's atoms from its place and lies within 3.3 Å of the defect's axis, or else only where no other was found. A landing is the lowest such one that an atom dropped from that side relaxed into, which can lie within the sheet, or at which the proposed paths stopped at over 0.5 Å from the middle on that side, if the way from there has the same top. A barrier is the path's top over that landing, so it leaves out the energy to get away again afterwards. The binding energy is the free atom's and the empty sheet's, less that of the deepest minimum that counts, which needn't lie on the path. A height is over the sheet's middle plane, as that lies about the atom. The solid metal is antiferromagnetic bcc Cr.", "empty_sheet": {"cell": "C72", "unstrained_lattice_constant_A": 2.455, "faces_are_alike": true, "widest_straight_channel_radius_to_the_nuclei_A": 1.5, "buckling_A": 1.22, "cell_moment_muB": {"r²SCAN+rVV10": 0.0, "HSE06+rVV10": 0.0, "rev-vdW-DF2": 0.0, "RPBE": 0.0}, "work_function_of_the_upper_face_eV": 4.31, "about": "This is the lowest form that was found from starts near the plain cut. One whose atoms have hopped to other sites could be lower.", "largest_move_as_the_opening_relaxed_A": 0.65}, "free_atom_moment_muB": {"r²SCAN+rVV10": 6.0, "HSE06+rVV10": 6.0, "rev-vdW-DF2": 6.0, "RPBE": 6.0}, "outcome": "In the atom's deepest minimum the rotated bond has turned back, so the defect is gone, which gains the sheet alone 5.3 eV in r²SCAN+rVV10. The lowest path that was found goes by way of that healed sheet, so its top is no barrier for passing through the defect, and neither that nor a binding energy is given.", "landing_from_above": {"height_A": 2.37, "nearest_neighbours_A": {"C": [2.35]}, "guest_hirshfeld_moment_muB": 5.41, "guest_bader_charge_e": 0.28, "sheet_bonds_opened": ["C–C from 1.47 to 2.46 Å", "C–C from 1.47 to 2.47 Å"], "sheet_bonds_made": ["C–C from 2.45 to 1.43 Å", "C–C from 2.45 to 1.42 Å"], "largest_move_of_a_sheet_atom_A": 0.98, "cell_moment_muB": {"r²SCAN+rVV10": 6.0, "HSE06+rVV10": 6.0, "rev-vdW-DF2": 6.0, "RPBE": 6.0}, "work_function_of_the_upper_face_eV": 4.06}, "top_of_the_path": {"height_A": 0.77, "nearest_neighbours_A": {"C": [1.89, 1.89, 2.06, 2.06]}, "guest_hirshfeld_moment_muB": 3.02, "guest_bader_charge_e": 1.2, "sheet_bonds_opened": ["C–C from 1.47 to 3.24 Å", "C–C from 1.47 to 3.24 Å"], "largest_move_of_a_sheet_atom_A": 2.58, "cell_moment_muB": {"r²SCAN+rVV10": 2.0, "HSE06+rVV10": 2.0, "rev-vdW-DF2": 2.0, "RPBE": 2.0}, "work_function_of_the_upper_face_eV": 4.5, "energy_of_bending_the_sheet_alone_eV": 7.74}, "path": {"about": "From above to below, in r²SCAN+rVV10, without the finer mesh. Energies count from the landing from above, and the images' include the smearing's entropy.", "steps": [{"minimum_eV": 0.0, "height_A": 2.37, "nearest_neighbours_A": {"C": [2.35]}}, {"hop": "climbed", "top_eV": 6.86, "images_height_A": [2.37, 2.36, 2.08, 1.69, 1.65, 1.83, 1.72, 1.89, 1.81], "images_eV": [0.0, 0.0, 0.5, 3.31, 6.86, 5.36, 4.88, 4.88, 4.8], "images_cell_moment_muB": [6.0, 6.0, 5.8, 4.0, 4.0, 4.0, 4.0, 4.0, 4.0]}, {"minimum_eV": 4.8, "height_A": 1.81, "nearest_neighbours_A": {"C": [2.04, 2.22, 2.3, 2.31]}}, {"hop": "climbed", "top_eV": 6.92, "images_height_A": [1.81, 1.93, 1.69, 1.71, 1.79, 1.89, 1.36, 1.14, 1.18], "images_eV": [4.8, 4.88, 4.84, 4.89, 5.03, 6.03, 6.92, 5.76, 5.64], "images_cell_moment_muB": [4.0, 4.0, 4.0, 4.0, 4.0, 4.0, 2.0, 2.0, 2.0]}, {"minimum_eV": 5.64, "height_A": 1.18, "nearest_neighbours_A": {"C": [1.89, 1.89, 1.91, 1.91]}}, {"hop": "climbed", "top_eV": 7.9, "images_height_A": [1.18, 1.19, 0.77, -0.32, -0.7], "images_eV": [5.64, 5.95, 7.9, 7.26, 7.04], "images_cell_moment_muB": [2.0, 2.0, 2.0, 4.0, 4.0]}, {"minimum_eV": 7.04, "height_A": -0.7, "nearest_neighbours_A": {"C": [1.9, 1.9, 2.09, 2.09, 2.26, 2.27]}}, {"hop": "a copy of another by symmetry", "top_eV": 7.49, "images_height_A": [-0.7, -1.18, -1.3, -1.57, -1.39, -1.83, -2.34, -2.37], "images_eV": [7.04, 7.49, 7.36, 7.22, 4.94, 0.95, 0.01, 0.0], "images_cell_moment_muB": [4.0, 4.0, 4.0, 4.0, 4.0, 5.3, 6.0, 6.0]}, {"minimum_eV": 0.0, "height_A": -2.37, "nearest_neighbours_A": {"C": [2.35]}}], "crosses_this_far_from_the_axis_A": 0.1, "higher_paths_tops_eV": [8.91]}, "structures": {"about": "Cartesian positions in Å, from r²SCAN+rVV10, of the guest and of 24 of the sheet's atoms about its way.", "cell": [[14.728, 0.0, 0.0], [-7.364, 12.755, 0.0], [0.0, 0.0, 14.0]], "empty": ["C -0.31 -0.54 -0.22", "C 0.31 0.54 0.22", "C -1.68 2.41 0.21", "C -0.36 1.84 0.38", "C 1.77 -3.87 -0.25", "C 0.36 -1.84 -0.38", "C 1.68 -2.41 -0.21", "C 1.77 0.61 0.38", "C 2.93 -0.25 0.21", "C 0.72 2.67 0.61", "C 1.95 1.96 0.61", "C 0.66 4.04 0.56", "C 2.92 -1.69 0.00", "C 4.18 -2.41 0.00", "C 4.24 0.40 0.25", "C 3.17 2.60 0.56", "C -4.24 -0.40 -0.25", "C -3.17 -2.60 -0.55", "C -2.93 0.25 -0.21", "C -1.77 -0.61 -0.38", "C -2.92 1.69 0.00", "C -0.66 -4.04 -0.55", "C -1.95 -1.96 -0.61", "C -0.72 -2.67 -0.61"], "landing_from_above": ["Cr 0.63 -0.38 2.40", "C 0.61 -0.35 0.05", "C -0.62 0.36 0.02", "C -1.84 2.48 0.00", "C -0.62 1.78 0.01", "C 1.84 -3.90 0.00", "C 0.61 -1.78 0.02", "C 1.84 -2.48 0.01", "C 1.85 0.36 0.02", "C 3.07 -0.35 0.01", "C 0.61 2.48 0.01", "C 1.84 1.78 0.01", "C 0.61 3.90 0.00", "C 3.07 -1.77 0.01", "C 4.30 -2.48 0.00", "C 4.30 0.36 0.00", "C 3.07 2.48 0.00", "C -4.30 -0.35 0.00", "C -3.07 -2.48 0.00", "C -3.07 0.36 0.00", "C -1.85 -0.35 0.01", "C -3.07 1.77 0.00", "C -0.61 -3.90 0.00", "C -1.84 -1.77 0.01", "C -0.62 -2.48 0.01"], "top_of_the_path": ["Cr 0.55 -0.32 1.43", "C -1.39 0.04 2.05", "C -0.73 1.18 2.05", "C -1.81 2.52 0.42", "C -0.55 2.03 0.93", "C 1.87 -3.93 -0.07", "C 0.64 -1.91 0.43", "C 1.86 -2.53 0.14", "C 1.98 0.41 0.44", "C 3.12 -0.35 0.14", "C 0.69 2.57 0.44", "C 1.91 1.81 0.31", "C 0.66 3.91 0.03", "C 3.09 -1.79 0.06", "C 4.31 -2.49 -0.13", "C 4.34 0.35 -0.07", "C 3.12 2.49 -0.01", "C -4.28 -0.38 0.06", "C -3.06 -2.53 0.03", "C -3.09 0.30 0.42", "C -2.04 -0.54 0.93", "C -3.03 1.75 0.35", "C -0.60 -3.95 -0.01", "C -1.88 -1.88 0.44", "C -0.61 -2.56 0.31"]}, "run_times": ["relaxation with r²SCAN+rVV10 in our DFT code (2 atoms): 4 s on 8 vCPUs (AMD EPYC).", "starting structures, relaxed by the learned potential PET-MAD-S 1.6 (72 atoms): 119 s on 4 vCPUs (AMD EPYC).", "r²SCAN+rVV10 relaxations in our DFT code, with searches for lower electronic states, 17 runs (72 to 73 atoms): 77 to 576 s each on 16 vCPUs (AMD EPYC, Intel Xeon).", "a search for resting places and paths, by the learned potential PET-MAD-S 1.6 (73 atoms): 2,475 s on 8 vCPUs (AMD EPYC).", "r²SCAN+rVV10 climbing elastic band in our DFT code, with a search for lower electronic states at its top, 9 runs (73 atoms): 784 to 2,464 s each on 16 vCPUs (AMD EPYC, Intel Xeon).", "single points in our DFT code, with searches for lower electronic states, by r²SCAN+rVV10, rev-vdW-DF2, RPBE, 4 runs (1 to 73 atoms): 35 to 410 s each on 16 vCPUs (AMD EPYC).", "HSE06+rVV10 single point in our DFT code, started from r²SCAN+rVV10's, with searches for lower electronic states, 4 runs (1 to 73 atoms): 17 to 28 s each on one H200.", "single points in our DFT code, with searches for lower electronic states, by r²SCAN+rVV10 (72 atoms): 151 s on 16 vCPUs (AMD EPYC).", "r²SCAN+rVV10 relaxation of the solid metal in our DFT code (2 atoms): 10 s on 8 vCPUs (AMD EPYC)."]}